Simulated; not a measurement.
{"formula": "Cu2AgSn", "space_group": "Fm-3m", "property": "Mössbauer parameters", "of": {"nucleus": "119Sn"}, "method": {"name": "r²SCAN", "program": "dft", "known_error": "In our tests its isomer shifts missed 27 measured ones by 0.12 mm/s on average, and its splittings were typically a quarter off, and too large for tin(II)."}, "notes": ["The parameters are for atoms at rest. Velocities are for the γ ray of 23.87 keV.", "The isomer shift is against CaSnO₃ or SnO₂, from the density at the nucleus by a straight line that is fitted to the measured shifts of 27 sites. How well it ranks similar crystals hasn't been tested.", "The values leave out spin–orbit coupling.", "The remaining notes are on the crystal's structure and ground state.", "r²SCAN puts grey tin, the reference for Sn, about 0.1 eV per atom too far below white tin, the metal (against the real difference in Mehl et al., arXiv:2010.07168). So a metal's formation energy can be about 0.1 eV too high for each Sn atom, as our fit to measured intermetallics also finds, with a wide scatter. That changes its energy above the hull only where elemental Sn is a competing phase."], "structure": {"cell": {"a": 6.301}, "sites": [["Cu", "8c", 0.25, 0.25, 0.25], ["Ag", "4a", 0, 0, 0], ["Sn", "4b", 0.5, 0.5, 0.5]], "relaxed_in": "r²SCAN", "starting_structure": "a calculated one from the Alexandria database"}, "values": {"sites": {"Sn": {"isomer_shift_mm_per_s": 1.75, "quadrupole_splitting_mm_per_s": 0}}}, "ground_state": {"method": "r²SCAN", "program": "dft", "energy_above_hull_meV_per_atom": 100, "magnetic_order": "none"}, "notes_on_the_results": {"notes": ["By Löwdin's projections, Sn's valence shell holds 1.57 s and 3.51 p electrons. These counts move charge from anions to cations, so they compare only between sites with like neighbours, and to about 0.03 electron. In a few test crystals an s electron was worth about +3.6 mm/s of shift, and a p electron −0.4."]}, "run_times": {"this_property": ["r²SCAN single point with electric field gradients, 2 runs (4 atoms): 7 s (18×18×18 k-mesh) and 23 s (25×25×25 k-mesh) on 4 vCPUs.", "r²SCAN single point (4 atoms, 15×15×15 k-mesh): 6 s on 4 vCPUs (AMD EPYC).", "Together these used 2.4 vCPU-minutes."]}}